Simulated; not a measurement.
{"material": "amorphous Ga₁₆Se₈₄", "family": "infrared chalcogenide glasses", "design": {"base": "Se", "second": "Ga", "second_percent": 16, "third": null, "third_percent": 0, "fourth": null, "fourth_percent": 0}, "nominal_atomic_percent": {"Ga": 16.0, "Se": 84.0}, "method": "One cell of this glass. A learned potential (a NEP) made a melt of about 100 atoms at 1400 K. The DFT code then cooled it on r²SCAN+rVV10's own forces, from 1200 to 300 K at 14 K/ps under 0.3 GPa, at Γ, with large-core PAW datasets, a cutoff of 300 eV, a smearing of 0.15 eV, steps of 10 fs and a loose convergence of the electrons. It then relaxed the atoms and the volume at 0 K, with its usual datasets. One cell's values scatter about the glass's. The load was chosen to bring six trial glasses near their measured densities when a learned potential cooled them. So fast a quench leaves more disorder than a real glass has, and the composition may really crystallise or unmix. The DFT code calculated the cells in r²SCAN+rVV10 at Γ, without spin. A cell counts as relaxed if no force is over 0.15 eV/Å. A learned potential proposes how the ions follow a strain or a field, and directions in which it slides are pinned. That can leave one cell's modulus a fifth too high. The moduli are Voigt's averages, an upper bound. Neighbours are counted within 0.4 Å of the sum of their covalent radii but not across four-membered rings, and their means are over the atoms. The mean bond length averages each kind of bond's median. The formation energy is from the elements' crystals, in the same build and at the same cutoff but on their own k-meshes, with no correction. The electrons' responses are plain r²SCAN's. ε∞ and the Born charges are by perturbation theory, on a shifted 2×2×2 mesh. The spectrum is the DFT code's, of independent electrons on a 2×2×2 mesh, with the empty bands raised by HSE06's shift. Tauc's line is fitted where α is 100,000 to 400,000 per cm. The index is at 1550 nm, from that spectrum alone. The index leaves out the defects' absorption, below the Tauc gap or under 0.25 eV in r²SCAN. From that cut up to the foot of the range of Tauc's fit, or to 0.2 eV above the cut if that is higher, ε₂ is capped by a curve of Tauc's form, (1 − cut/E)², which is scaled to meet the spectrum there, so that ε₂ falls to zero with no step. That shape is a choice. The cut, and the share of ε₂ that the cap keeps, are the whole glass's. A nearly gapless cell's index can be a fifth from the others'. In plain r²SCAN this cell's gap is 0.94 eV at Γ, but 0.84 eV on the spectrum's mesh, so a gap at Γ overstates its band gap.", "check_against_measurements": "None of these values has been checked against measurements.", "atoms_in_the_cell": {"Ga": 16, "Se": 84}, "density_g_per_cm3": 4.433, "youngs_modulus_gpa": null, "mean_coordination": 2.5, "mean_bond_length_angstrom": 2.407, "formation_energy_ev_per_atom": -0.177, "static_dielectric_constant": 11.661, "refractive_index": 2.71, "tauc_gap_ev": 1.382, "bulk_modulus_gpa": null, "shear_modulus_gpa": null, "electronic_dielectric_constant": 7.715, "hse06_gap_between_levels_at_gamma_ev": 1.375, "failures": [], "structure_relaxed_by_dft": {"cubic_cell_side_angstrom": 14.265, "positions_angstrom": {"Ga": [[8.966, 14.1, 13.22], [0.548, 2.978, 0.145], [2.153, 4.412, 2.527], [7.268, 12.45, 10.582], [10.866, 11.603, 11.326], [9.158, 7.827, 1.927], [5.967, 10.409, 2.297], [3.02, 9.532, 10.947], [13.803, 10.132, 12.456], [4.187, 3.155, 13.689], [6.98, 9.046, 5.526], [5.25, 13.478, 13.771], [13.185, 4.367, 2.454], [0.202, 11.909, 9.747], [2.856, 10.138, 0.055], [7.82, 10.754, 13.7]], "Se": [[13.151, 12.424, 11.77], [12.349, 5.751, 10.786], [12.196, 6.504, 8.592], [10.08, 6.007, 7.584], [3.993, 6.032, 9.696], [10.982, 2.144, 4.341], [5.073, 7.554, 5.758], [11.336, 4.403, 3.974], [3.638, 9.961, 2.277], [2.18, 13.292, 9.541], [0.694, 9.561, 10.276], [12.783, 3.393, 7.151], [0.803, 1.278, 12.77], [3.429, 8.353, 12.907], [11.255, 1.659, 0.61], [0.578, 2.523, 2.607], [11.968, 9.287, 5.912], [1.36, 10.107, 5.04], [11.055, 9.468, 10.364], [9.641, 13.219, 9.963], [1.704, 2.76, 11.158], [1.895, 3.634, 6.358], [5.359, 0.342, 8.287], [6.243, 3.92, 0.326], [7.686, 14.264, 5.585], [2.405, 11.502, 6.569], [6.808, 6.129, 11.605], [1.723, 5.924, 9.278], [0.388, 8.026, 1.787], [7.048, 10.297, 11.531], [7.218, 8.85, 0.845], [4.061, 2.549, 11.404], [5.603, 5.957, 13.612], [10.308, 11.82, 4.024], [7.429, 4.227, 5.132], [12.815, 3.378, 10.681], [8.245, 9.461, 7.535], [10.203, 0.799, 11.403], [8.346, 7.28, 8.443], [4.138, 3.722, 5.779], [3.4, 12.991, 3.428], [2.391, 4.632, 0.089], [6.729, 0.062, 12.07], [9.142, 0.713, 1.138], [6.622, 6.051, 3.82], [14.151, 8.852, 6.442], [12.522, 7.527, 1.018], [7.025, 1.799, 8.812], [6.271, 12.404, 8.411], [11.433, 2.667, 8.984], [4.327, 4.018, 3.39], [10.114, 12.647, 6.177], [12.814, 1.538, 5.783], [3.724, 8.884, 7.252], [2.473, 13.982, 1.517], [6.41, 1.058, 3.825], [11.923, 8.646, 12.455], [8.668, 7.362, 12.128], [3.873, 11.824, 10.909], [8.527, 1.737, 6.819], [12.949, 4.438, 0.078], [6.74, 12.364, 0.987], [0.868, 0.553, 7.955], [13.411, 13.893, 2.986], [4.38, 1.039, 0.879], [11.135, 9.131, 2.118], [7.882, 2.769, 3.324], [9.989, 11.849, 13.595], [12.794, 14.151, 0.698], [1.433, 5.869, 6.942], [4.632, 8.376, 9.389], [0.569, 6.039, 3.409], [9.308, 5.551, 1.222], [3.224, 0.47, 5.035], [0.478, 10.486, 0.355], [12.648, 11.798, 3.624], [11.315, 10.968, 7.603], [3.166, 12.388, 13.137], [10.035, 5.498, 13.139], [13.126, 12.526, 7.807], [1.247, 13.675, 5.939], [9.214, 3.598, 12.292], [8.522, 7.457, 4.285], [6.691, 11.11, 4.435]]}}, "notes_on_the_results": {"why_null": "Values of youngs_modulus_gpa, bulk_modulus_gpa and shear_modulus_gpa that aren't known to be sound are left out."}, "run_times": ["melt and quench on a learned NEP in LAMMPS, and an anneal on PET-MAD-S 1.6, of which only 4 hot melts are used here, 6 runs (100 atoms): 830 to 1,486 s each on 4 vCPUs (AMD EPYC).", "r²SCAN+rVV10 dynamics in the DFT code, for one of a quench's four stages, 16 runs (100 atoms): 182 to 244 s each on one H100.", "r²SCAN+rVV10 relaxation, 4 runs (100 atoms): 101 to 366 s each on 8 vCPUs (AMD EPYC).", "r²SCAN optical spectrum and HSE06 levels in the DFT code, 4 runs (100 atoms): 114 to 312 s each on 16 vCPUs (AMD EPYC, Intel Xeon).", "r²SCAN+rVV10 elastic constants in the DFT code, with the ions' moves proposed by the learned potential PET-MAD-S 1.6, 4 runs (100 atoms): 189 to 558 s each on 16 vCPUs (AMD EPYC, Intel Xeon).", "r²SCAN response to a field in the DFT code, 2 runs (100 atoms): 23 s each on one H100.", "r²SCAN+rVV10 force constants in the DFT code, along moves proposed by the learned potential PET-MAD-S 1.6, 2 runs (100 atoms): 153 to 173 s each on 16 vCPUs (AMD EPYC)."]}